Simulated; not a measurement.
{"formula": "SrMg2V2O8", "space_group": "I4_1cd", "property": "surface energy and band edges", "of": {"face": "(1 0 1)", "terminations": ["O (out of MgO2), with MgO2 (out of MgO3) at 0.62 Å and SrVO2 at 1.39 Å beneath it as cut", "O (out of MgO3), with MgO (out of MgO2) at 0.57 Å, SrO at 0.89 Å, 2 O at 1.39 Å, V at 1.50 Å, MgO at 1.69 Å, VO3 at 1.94 Å, V at 2.13 Å, O at 2.22 Å, Mg at 2.31 Å, O at 2.49 Å, SrVO2 at 2.67 Å, MgO3 at 3.45 Å and MgO2 at 4.05 Å beneath it as cut"]}, "method": {"name": "r²SCAN on a slab", "program": "dft"}, "notes": ["The cut isn't flat, but goes round some atoms.", "The slab's two sides differ, so its energy and stress are their means, and any pair of numbers is in the order of the terminations.", "The slab is bare and stoichiometric. A learned potential (PET-OMat) chose its cut.", "The remaining notes are on the crystal's structure and ground state.", "In our tests on thirteen oxides of pentavalent V, the gap in r²SCAN was from 13% narrower than the measured one to 30% wider, and more often wider."], "caution": "Some of these results are doubtful; see the notes after them.", "values": {"mean_surface_energy_J_per_m2": null, "ionisation_energy_eV": null, "electron_affinity_eV": null}, "structure": {"cell": {"a": 12.23, "c": 8.446}, "sites": [["Sr", "8a", 0, 0, 0], ["Mg", "16b", 0.1662, 0.1688, 0.2825], ["V", "16b", 0.0807, 0.2604, 0.9129], ["O", "16b", 0.001, 0.1723, 0.3165], ["O", "16b", 0.0024, 0.3538, 0.5032], ["O", "16b", 0.157, 0.1821, 0.043], ["O", "16b", 0.16, 0.3305, 0.7763]], "relaxed_in": "r²SCAN", "starting_structure": "a calculated one from the Materials Cloud three-dimensional crystals database, as copied in the data set Massive Atomic Diversity", "slab": {"atoms": 156, "thickness_A": 20.8, "surface_cell": {"a": 9.62, "b": 9.62, "gamma": 78.9}}}, "ground_state": {"method": "r²SCAN", "program": "dft", "energy_above_hull_meV_per_atom": 0, "magnetic_order": "none"}, "notes_on_the_results": {"notes": ["As cut, the slab has an electric field inside, from a polar cut or from charge that passes between its sides, and it wasn't relaxed. Another termination of this face needn't have one. Such a field tilts a slab's levels, and makes its energy depend on its thickness. So its figures are unreliable, and none is given as a value.", "The cut breaks 11.0 Mg–O (2.03 to 2.14 Å) and 7.7 Sr–O (2.62 to 2.96 Å) bonds per nm², besides 3.3 Sr–O (3.40 Å) contacts, for the two new faces together."], "on_the_method": {"known_error": "None applies, since it gives no value."}}, "run_times": {"this_property": ["The learned potential PET-OMat, first guess at the structure, which DFT may not use (52 atoms): 12 s on 4 vCPUs (Intel Xeon).", "The learned potential PET-OMat, screening and relaxations of candidate slabs, 8 runs: from 8 s (at most 128 atoms) to 13 min (at most 200 atoms, 5 faces) on 16 vCPUs, summing to 39 min.", "r²SCAN single point, 15 runs: from 38 s (104 atoms, 4 k-points, cell with vacuum) to 22 min (156 atoms, 36 k-points, cell with vacuum) on 16 vCPUs (Intel Xeon), summing to 95 min.", "r²SCAN single point (52 atoms, 24 k-points): 63 s on 4 vCPUs (Intel Xeon).", "r²SCAN single point, 2 runs (260 atoms, 24 k-points, cell with vacuum): 14 to 19 min each on 32 vCPUs (Intel Xeon).", "r²SCAN single point, 2 runs (52 atoms): 35 s (3×3×3 k-mesh) and 67 s (36 k-points) on 4 vCPUs (Intel Xeon 6975P-C).", "r²SCAN single point (52 atoms, 42 k-points): 30 s on 16 vCPUs (AMD EPYC).", "r²SCAN relaxation in a fixed cell, 2 runs (4 k-points, cell with vacuum): 1.9 min (104 atoms, 7 steps) and 2.4 min (156 atoms, 5 steps) on 16 vCPUs (Intel Xeon).", "r²SCAN single point with band energies (156 atoms, 9 k-points, bands at 17 k-points, cell with vacuum): 4.9 min on 16 vCPUs (Intel Xeon).", "r²SCAN single point with band energies (52 atoms, 3×3×3 k-mesh, bands at 1 k-point): 69 s on 4 vCPUs (Intel Xeon).", "HSE06 single point with band energies (52 atoms, 3×3×3 k-mesh, bands at 2 k-points): 1.9 min on 32 vCPUs (AMD EPYC).", "HSE06 single point (104 atoms, 4 k-points, cell with vacuum): 4.8 min on 16 vCPUs (Intel Xeon).", "Together these used 58 vCPU-hours.", "These runs were for 6 cuts of its faces together."]}}